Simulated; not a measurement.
{"formula": "MnZrS3", "space_group": "P2_1/m", "property": "phonon spectrum", "method": {"name": "harmonic phonons by finite displacements in r²SCAN", "program": "The DFT code for the forces and phonopy 4.13 for the interpolation, with our own scripts for the force constants and sums", "known_error": "In our tests of r²SCAN on magnetic insulators, mostly with a U, the highest optical frequency at Γ, without any longitudinal shift, was typically 1% from the measured one and at worst 35% (17 crystals), and the entropy, which lacks the spins' part, up to 22% too low (4)."}, "notes": ["The force constants are from frozen waves at 8 distinct wavevectors, on a superlattice that is at least 7 Å across.", "The LO–TO splitting is from Born charges and ε∞ found by perturbation theory with PBEsol+U, on the crystal as relaxed in PBEsol+U, with a U of 3.9 eV on Mn, so the longitudinal modes and the highest frequency are less sure than the rest.", "The optical frequencies at Γ are without the shift of the longitudinal modes.", "On a superlattice under 10 Å across the displacements may be off by 5% or more, since it has few of the long waves on which they rest.", "The sums over the modes are given whether or not the crystal survives to each temperature, and leave out anharmonicity, thermal expansion and the spins' part.", "An instability between the calculated wavevectors could be missed, as could a weak one to a uniform strain.", "The Debye temperature is that of a Debye spectrum with the same mean frequency, and can lie far from the usual one, which rests on the sound waves.", "The dispersion's lines are in the reciprocal axes of the conventional cell, and run from Γ up to the wave that doubles the primitive cell. A point with * is interpolated, which is least sure for the lowest branches, and can make a real mode imaginary. At ζ = 0 the longitudinal modes have their shift for that direction. On a superlattice under 10 Å across, a low mode with * can be off by half or more, as one was in our test of HfVGe.", "Wavevectors q are in the reciprocal axes of the conventional cell.", "The remaining notes are on the crystal's structure and ground state.", "r²SCAN can choose the wrong magnetic order, or give one to a crystal that really has none."], "caution": "The crystal's structure or ground state is in some doubt; see the notes after the results.", "values": {"has_imaginary_modes": false, "highest_frequency_cm-1": 381, "optical_frequencies_at_gamma_cm-1": [92, 96, 101, 116, 129, 153, 166, 186, 191, 191, 195, 207, 211, 225, 235, 247, 249, 257, 258, 265, 276, 282, 283, 305, 312, 355, 362], "highest_longitudinal_frequency_at_gamma_cm-1": 374, "frequencies_at_zone_boundary_cm-1": {"q = (1/2, 0, 0)": [48, 58, 81, 91, 96, 103, 124, 133, 149, 165, 167, 170, 194, 195, 196, 208, 232, 246, 254, 256, 272, 276, 276, 277, 279, 292, 305, 320, 357, 362], "q = (0, 0, 1/2)": [59, 67, 74, 79, 107, 111, 115, 126, 137, 138, 192, 193, 196, 200, 206, 216, 217, 228, 235, 248, 257, 270, 271, 273, 280, 286, 319, 330, 348, 381], "q = (1/2, 0, 1/2)": [66, 81, 91, 96, 106, 106, 110, 112, 154, 159, 177, 182, 184, 197, 211, 211, 230, 236, 240, 246, 247, 253, 268, 270, 289, 312, 317, 328, 352, 372], "q = (1/2, 1/2, 1/2)": [99, 99, 117, 117, 124, 124, 142, 142, 161, 161, 182, 182, 211, 211, 233, 233, 245, 245, 248, 248, 260, 260, 282, 282, 309, 309, 324, 324, 337, 337], "q = (0, 1/2, 1/2)": [100, 100, 120, 120, 129, 129, 137, 137, 141, 141, 183, 183, 211, 211, 222, 222, 238, 238, 256, 256, 261, 261, 294, 294, 305, 305, 325, 325, 338, 338], "q = (1/2, 1/2, 0)": [105, 105, 117, 117, 128, 128, 143, 143, 161, 161, 192, 192, 208, 208, 217, 217, 243, 243, 249, 249, 262, 262, 299, 299, 301, 301, 311, 311, 343, 343], "q = (0, 1/2, 0)": [105, 105, 121, 121, 123, 123, 140, 140, 157, 157, 191, 191, 210, 210, 221, 221, 241, 241, 243, 243, 261, 261, 294, 294, 310, 310, 314, 314, 344, 344]}, "dispersion_cm-1": {"(ζ, 0, 0)": {"ζ = 0": [0, 0, 0, 92, 95, 101, 116, 129, 153, 167, 186, 191, 195, 202, 207, 211, 225, 247, 249, 257, 258, 264, 276, 282, 283, 296, 305, 316, 355, 365], "ζ = 1/4*": [32, 35, 64, 93, 95, 96, 122, 127, 155, 162, 183, 186, 189, 195, 203, 209, 230, 247, 250, 257, 264, 270, 276, 280, 282, 297, 302, 318, 356, 364], "ζ = 1/2": [48, 58, 81, 91, 96, 103, 124, 133, 149, 165, 167, 170, 194, 195, 196, 208, 232, 246, 254, 256, 272, 276, 276, 277, 279, 292, 305, 320, 357, 362]}, "(0, ζ, 0)": {"ζ = 0": [0, 0, 0, 92, 95, 101, 116, 129, 153, 166, 191, 191, 195, 196, 207, 211, 234, 235, 249, 257, 258, 265, 276, 282, 283, 305, 312, 314, 355, 362], "ζ = 1/4*": [69, 74, 96, 116, 128, 128, 142, 145, 152, 162, 174, 188, 190, 194, 220, 220, 236, 238, 243, 246, 252, 279, 288, 289, 296, 307, 308, 318, 343, 352], "ζ = 1/2": [105, 105, 121, 121, 123, 123, 140, 140, 157, 157, 191, 191, 210, 210, 221, 221, 241, 241, 243, 243, 261, 261, 294, 294, 310, 310, 314, 314, 344, 344]}, "(0, 0, ζ)": {"ζ = 0": [0, 0, 0, 92, 95, 101, 116, 129, 153, 168, 186, 191, 194, 195, 207, 211, 225, 235, 247, 257, 258, 264, 268, 276, 282, 283, 305, 329, 355, 373], "ζ = 1/4*": [34, 38, 72, 87, 100, 103, 104, 128, 141, 168, 179, 188, 200, 202, 206, 215, 221, 228, 246, 248, 258, 263, 271, 279, 280, 285, 311, 330, 352, 377], "ζ = 1/2": [59, 67, 74, 79, 107, 111, 115, 126, 137, 138, 192, 193, 196, 200, 206, 216, 217, 228, 235, 248, 257, 270, 271, 273, 280, 286, 319, 330, 348, 381]}}, "density_of_states": {"bin_width_cm-1": 20, "percent_of_modes": [0, 0, 1, 2, 5, 8, 9, 6, 4, 8, 8, 8, 10, 7, 7, 9, 3, 4, 1, 0]}, "mean_frequency_cm-1": 213, "mean_frequency_by_element_cm-1": {"Mn": 141, "Zr": 173, "S": 250}, "debye_temperature_of_the_mean_frequency_K": 408, "widest_gap_cm-1": 0, "zero_point_energy_meV_per_atom": 39.5, "vibrational_free_energy_meV_per_atom": {"50 K": 39, "100 K": 37, "200 K": 23, "298 K": -1, "600 K": -116, "1000 K": -327}, "vibrational_entropy_J_per_K_mol_atoms": {"50 K": 1.7, "100 K": 7.4, "200 K": 19.0, "298 K": 27.7, "600 K": 44.2, "1000 K": 56.8}, "isochoric_heat_capacity_J_per_K_mol_atoms": {"50 K": 4.4, "100 K": 12.6, "200 K": 20.3, "298 K": 22.6, "600 K": 24.3, "1000 K": 24.7}, "isochoric_specific_heat_at_298_K_J_per_g_K": 0.467, "mean_on_site_force_constant_N_per_m": {"Mn": 73, "Zr": 185, "S": 127}, "rms_displacement_along_one_axis_at_298_K_Å": {"Mn": 0.099, "Zr": 0.071, "S": 0.082}, "rms_displacement_along_one_axis_at_0_K_Å": {"Mn": 0.05, "Zr": 0.036, "S": 0.049}, "rms_displacement_by_axis_at_298_K_Å": {"Mn": {"a": 0.095, "b": 0.1, "c": 0.103}, "Zr": {"a": 0.075, "b": 0.065, "c": 0.071}, "S": {"a": 0.084, "b": 0.079, "c": 0.082}}}, "structure": {"cell": {"a": 7.196, "b": 3.608, "c": 7.27, "beta": 95.43}, "sites": [["Mn", "2e", 0.1321, 0.25, 0.1737], ["Zr", "2e", 0.6193, 0.25, 0.2649], ["S", "2e", 0.1161, 0.25, 0.8229], ["S", "2e", 0.32, 0.25, 0.4756], ["S", "2e", 0.6209, 0.25, 0.8861]], "relaxed_in": "r²SCAN", "starting_structure": "a calculated one from the Alexandria database"}, "ground_state": {"method": "r²SCAN", "program": "dft", "energy_above_hull_meV_per_atom": 63, "magnetic_order": "antiferromagnetic"}, "notes_on_the_results": {"notes": ["The zone's boundary is listed only where a wave doubles the cell. The softest mode there has 41% of its kinetic energy on Zr, 37% on S and 22% on Mn, and moves the atoms mostly along c.", "The spectrum has no gap wider than 6 cm⁻¹.", "The forces are those of its calculated antiferromagnetic order at 0 K.", "The remaining notes are on the crystal's structure and ground state.", "Without a U, the gap in r²SCAN of a compound with moments on an open d shell can be several times too narrow."]}, "run_times": {"this_property": ["r²SCAN single point, 83 runs (spin-polarised): from 37 s (20 atoms, 144 k-points) to 2.5 min (40 atoms, 72 k-points) on 16 vCPUs, summing to 2.1 h.", "PBEsol+U single point (20 atoms, 30 k-points, spin-polarised): 16 s on 4 vCPUs (AMD EPYC).", "PBEsol+U single point, 2 runs (20 atoms, spin-polarised): 13 s (108 k-points) and 17 s (128 k-points) on 16 vCPUs (AMD EPYC).", "PBEsol+U relaxation (20 atoms, 56 k-points, spin-polarised, 5 steps): 10 s on 16 vCPUs (AMD EPYC).", "PBEsol+U single point with band energies, 3 runs (20 atoms, 108 k-points, spin-polarised): from 12 s (bands at 20 k-points) to 29 s (bands at 133 k-points) on 16 vCPUs (AMD EPYC), summing to 55 s.", "PBEsol+U DFPT permittivity and Born charges with their ground state (20 atoms, 108 k-points, further k-points of its own for the field's response, spin-polarised): 98 s on 16 vCPUs (AMD EPYC).", "phonopy, phonon spectrum and thermal properties from given force constants (10 atoms): 2 s on 4 vCPUs (AMD EPYC).", "phonopy, phonon density of states from given force constants (10 atoms): 1 s on 4 vCPUs (AMD EPYC).", "phonopy, phonon dispersion from given force constants (10 atoms): 2 s on 4 vCPUs (AMD EPYC).", "Together these used 35 vCPU-hours."]}}